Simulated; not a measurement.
{"formula": "CoFeRhS4", "space_group": "P4_122", "property": "plasma frequency and Fermi velocity", "method": {"name": "r²SCAN", "program": "The DFT code and BoltzTraP2 26.3.1", "known_error": "In our tests on 28 metals, its plasma frequencies missed the measured ones by 13% in the median and were mostly too high, most of all in the magnets Fe and FeSn, at 1.7 and 2.6 times the measured."}, "notes": ["BoltzTraP2 interpolated the bands from 308 irreducible k-points. The sums over the Fermi surface are at 300 K, without spin–orbit coupling. The plasma frequency is Drude's, unscreened. All electrons are taken to have one mean free path λ, which isn't calculated. Correlations that make electrons heavier are left out.", "These are the figures of the magnetic order that is given, and can change much with that order.", "The remaining notes are on the crystal's structure and ground state.", "r²SCAN can give a metal moments that are too large, or that the real one lacks, and can choose the wrong order."], "caution": "Some of these results are doubtful; see the notes after them.", "structure": {"cell": {"a": 6.972, "c": 9.785}, "sites": [["Co", "4c", 0.2575, 0.2575, 0.375], ["Fe", "4a", 0, 0.242, 0], ["Rh", "4b", 0.5, 0.2454, 0], ["S", "8d", 0.0065, 0.2539, 0.7525], ["S", "8d", 0.2537, 0.4798, -0.0076]], "relaxed_in": "r²SCAN", "starting_structure": "a calculated one from the Open Quantum Materials Database"}, "values": {"plasma_frequency_eV": 0.39, "rms_fermi_velocity_1e5_m_per_s": 1.3, "resistivity_times_mean_free_path_1e-16_ohm_m2": 534, "lowest_plasma_frequency_eV": 0.3, "highest_plasma_frequency_eV": 0.52, "resistivity_times_mean_free_path_along_best_axis_1e-16_ohm_m2": 341, "resistivity_times_mean_free_path_along_worst_axis_1e-16_ohm_m2": 743, "spin_polarisation_of_current_percent": 90}, "ground_state": {"method": "r²SCAN", "program": "dft", "energy_above_hull_meV_per_atom": 30, "magnetic_order": "ferrimagnetic"}, "notes_on_the_results": {"notes": ["The plasma frequency is 0.30 eV in the ab plane and 0.52 along c, with a root mean square of 0.39.", "The resistivity times λ is 743 × 10⁻¹⁶ Ω m² in the ab plane and 341 along c, with a harmonic mean of 534.", "The mean plasma frequency is 0.38 eV for the majority spin and 0.09 eV for the minority spin, which add in squares. In these sums the two spins have 0.04 and 0.02 states per eV and atom, with root-mean-square velocities of 1.58 and 0.50 × 10⁵ m/s. With one relaxation time, the current's spin polarisation is 90%, in favour of the majority spin.", "In this method it has few carriers, whose number rests on a slight overlap of the bands, so these figures are only rough.", "The remaining notes are on the crystal's structure and ground state.", "The ground state's bands, in r²SCAN, touch or overlap only slightly, and that functional can close a real gap."]}, "run_times": {"this_property": ["r²SCAN single point with band energies, 11 runs (28 atoms, 245 k-points, spin-polarised): from 78 s (bands at 154 k-points) to 4.8 min (bands at 160 k-points) on 16 vCPUs, summing to 29 min.", "BoltzTraP2, band interpolation and Boltzmann transport, 4 runs (28 atoms, 18 bands): from 3 s (24 irreducible k-points) to 5 s (308 irreducible k-points) on 4 vCPUs (AMD EPYC), summing to 14 s.", "Together these used 7.7 vCPU-hours."]}}